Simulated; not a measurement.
{"formula": "NaI", "space_group": "Fm-3m", "property": "an insulator's onset of absorption, refractive index and limiting solar efficiency", "method": {"name": "an absorption spectrum, starting from the crystal as relaxed in r²SCAN+rVV10", "program": "dft", "settings": {"gap": "G0W0", "wavelength": 589, "thickness": 500}, "run_in": "r²SCAN+rVV10", "by_quantity": ["optical gap: r²SCAN+rVV10 with independent particles and G₀W₀'s gap, where absorption reaches 1 per μm", "band gap: G₀W₀ from r²SCAN", "birefringence: r²SCAN+rVV10 with independent particles and G₀W₀'s gap, at 589 nm; in size", "birefringence: r²SCAN+rVV10 with independent particles and G₀W₀'s gap, at long wavelengths; in size", "electronic permittivity: r²SCAN+rVV10 with independent particles and G₀W₀'s gap", "refractive index: r²SCAN+rVV10 with independent particles and G₀W₀'s gap, at 589 nm", "refractive index: r²SCAN+rVV10 with independent particles and G₀W₀'s gap, at long wavelengths"], "in_general": "Direct transitions are summed as independent particles, usually on r²SCAN's bands, and all are moved by one shift, to the chosen method's least direct gap. Excitons, local fields, phonons and spin–orbit coupling are left out. Abbe numbers are typically a quarter too high, and absorption near the edge is often only half the measured. The DFT code gives the shifted dielectric function and the gap's transitions, from few k-points, since it interpolates by k·p theory. Our own scripts work out the absorption, indices, Kane energy and a film's limiting efficiency under NREL's ASTM G173 spectrum.", "caveats": ["A shift to G₀W₀'s gap, with no excitons to draw the absorption back down, tends to make the index and its dispersion too low, most where the gap is wide."]}, "notes": ["A shift to G₀W₀'s gap, with no excitons to draw the absorption back down, tends to make the index and its dispersion too low, most where the gap is wide. Our tests of the index and the Abbe number were with HSE06's gap."], "values": {"photon_energy_at_which_absorption_reaches_1_per_μm_in_eV": 6.24, "height_of_the_onset_of_absorption_above_the_band_gap_in_eV": 0.01, "Kane_energy_of_the_transition_across_the_least_direct_gap_in_eV": 11.68, "spread_of_the_onset_of_absorption_between_polarisations_in_eV": 0, "absorption_coefficient_at_589_nm_in_per_μm": 0, "limiting_solar_efficiency_of_a_film_500_nm_thick_in_%": 0, "refractive_index_at_589_nm": 1.78, "refractive_index_at_589_nm_if_that_lies_below_the_direct_gap": 1.78, "long-wave_refractive_index_by_independent_particles": 1.75, "electronic_permittivity_by_independent_particles": 3.06, "birefringence_at_589_nm": 0, "birefringence_at_589_nm_if_that_lies_below_the_direct_gap": 0, "long-wave_birefringence_by_independent_particles": 0, "Abbe_number": 37.7, "band_gap_by_G₀W₀_to_which_the_spectrum_is_moved_in_eV": 6.23}, "structure": {"cell": {"a": 6.397}, "sites": [["Na", "4a", 0, 0, 0], ["I", "4b", 0.5, 0.5, 0.5]], "relaxed_in": "r²SCAN+rVV10", "starting_structure": "a measured one from the Crystallography Open Database"}, "notes_on_the_results": {"notes": ["Optical spectrum by independent particles, in the DFT code with r²SCAN+rVV10, without excitons, local fields, phonons or spin–orbit coupling. Every transition is moved up by 1.77 eV, which makes the least direct gap the same as in G₀W₀ from r²SCAN, 6.23 eV. That is also its band gap.", "The transition across r²SCAN+rVV10's least direct gap, at Γ, is allowed: its Kane energy 2|p|²/m is 11.68 eV, as a mean over polarisations. That is summed over the 3 transitions within about 0.03 eV of the lowest.", "Averaged over polarisations, absorption reaches 1 per μm (10⁴ cm⁻¹) at 6.24 eV, which is 0.01 eV above the band gap of 6.23 eV, and 10 per μm at 6.86 eV. At 589 nm (2.10 eV) there is none.", "Up to 13 eV, the mean ε₂ has peaks of 9.9 at 8.5 eV and 7.2 at 9.9 eV.", "With the ions held, the mean permittivity is 3.06 in the static limit, for a long-wave index of 1.75. At 589 nm the refractive index is 1.78. The index rises by 0.0207 from 656 to 486 nm, for an Abbe number of 37.7.", "So wide a gap takes little sunlight: a film 500 nm thick would have a limiting efficiency of 0.0%."]}, "run_times": {"this_calculation": ["G₀W₀@r²SCAN quasiparticle energies with their ground state, 5 runs (2 atoms): from 3 s (2×2×2 k-mesh, 162 bands, 100 eV screening cutoff) to 1.9 min (2×2×2 k-mesh, 1,202 bands, 400 eV screening cutoff) on 4 vCPUs (Intel Xeon), summing to 2.8 min.", "G₀W₀@r²SCAN quasiparticle energies with their ground state (2 atoms, 2×2×2 k-mesh, 2,197 bands, 600 eV screening cutoff): 2.1 min on 16 vCPUs (Intel Xeon).", "r²SCAN+rVV10 single point with band energies (2 atoms, 5×5×5 k-mesh, bands at 7 k-points): 6 s on 4 vCPUs (Intel Xeon).", "r²SCAN+rVV10 single point with independent-particle optics, 2 runs (2 atoms, 6×6×6 k-mesh): 4 s (1 k-point for the optics, 7 empty bands) and 7 s (13 empty bands) on 4 vCPUs (Intel Xeon).", "Together these used 46 vCPU-minutes."]}}